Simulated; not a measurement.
{"material": "amorphous Ge₂₄Si₁₀Se₄₁Te₂₅", "nominal_atomic_percent": {"Ge": 24.0, "Se": 41.0, "Si": 10.0, "Te": 25.0}, "how_its_cells_were_made": "A learned potential (a NEP) cooled 6 melts of about 100 atoms (starting temperature 1200 K) at 0.7 K/ps, under 0.3 GPa, and another, PET-MAD, annealed them. VASP, in r²SCAN+rVV10 without spin, then relaxed each glass's atoms and volume at 0 K. The melts were cooled under a load, which was chosen to bring six trial glasses near their measured densities. So fast a quench leaves more disorder than a real glass has, and the composition may really crystallise or unmix.", "cells": 6, "density": {"method": "The volume that VASP's r²SCAN+rVV10 gave after the learned potential's quench.", "known_error": "It was about 4% under the measured density in 32 chalcogenide glasses and films.", "g_per_cm3": 4.43}, "thermal_conductivity": {"method": "Calculated by the harmonic theory of Allen and Feldman, in r²SCAN+rVV10 without spin, by our plane-wave PAW DFT code. That relaxed each cell's atoms again at its volume, to 0.003 eV/Å, and found its force constants by perturbation theory, at 300 eV and Γ. They were interpolated to 4×4×4 wavevectors, with the long-ranged forces of the Born charges. A mode's diffusivity sums its couplings to the others by the heat flux, and we gave that sum's delta function a Gaussian's standard deviation of 0.38 to 0.39 meV, which is four spacings of the lower half of the modes. The modes have Bose–Einstein statistics, and the structure is frozen at every temperature. Anharmonicity, the long free paths of sound waves, any electrons' heat and a film's interfaces are left out.", "known_error": "It usually reads low, and it failed its check on changes. For about 35 chalcogenide glasses and films at room temperature, it gave a median of about 0.75 of the measured value, and 0.6 to 1.15 for eight in ten. Most bulk selenides read about 0.7, as did Ge₂Sb₂Te₅, the best-measured film, while one laboratory's films and two Te-rich glasses mostly read high. It followed the changes among bulk Ge–Ga–Se glasses, but among like tellurides it did worse than assuming none. Other temperatures are unchecked, and many such glasses soften or crystallise below 600 K.", "numerical_tests": "In tests on about ten chalcogenide cells, another k-point moved the value at 300 K by up to 4%, and the recommended 500 eV by about 1% at most. Leaving out the Born charges' forces lowered it by 2 to 6%. VASP's force constants, with our own sum, gave 7% more in one cell. Twice the atoms moved GeSe₂'s by −1 ± 3%.", "cautions": ["Some of these results are doubtful; see the notes after them."], "at_300_k_w_per_m_k": 0.14, "its_standard_error_over_the_cells": 0.005, "by_cell_at_300_k_w_per_m_k": {"1": 0.16, "2": 0.135, "3": 0.137, "4": 0.138, "5": 0.126, "6": 0.143}, "thermal_diffusivity_at_300_k_mm2_per_s": 0.114, "by_temperature_w_per_m_k": {"100 K": 0.127, "150 K": 0.134, "200 K": 0.137, "250 K": 0.139, "300 K": 0.14, "400 K": 0.141, "500 K": 0.141, "600 K": 0.142}, "notes_on_the_results": {"cautions": ["In cell 5, some interpolated modes away from Γ are imaginary, and are left out."]}}, "minimum_thermal_conductivity": {"method": "Cahill and Pohl's formula, for comparison, with the speeds of sound from Voigt's averages of VASP's r²SCAN+rVV10 elastic constants. For those a learned potential proposed how the ions follow a strain.", "known_error": "It reads high. For about 35 chalcogenides, the value at 300 K was a median 1.3 times the measured one, and 1.1 to 2.1 for eight in ten. Such cells' Young's moduli average about 14% under the measured ones, so the speeds are probably a little low.", "longitudinal_and_transverse_speeds_km_per_s": [2.29, 1.27], "at_300_k_w_per_m_k": 0.26, "at_high_temperature_w_per_m_k": 0.27}, "thermodynamics": {"method": "Our harmonic sums over the same r²SCAN+rVV10 modes of our DFT code, at constant volume.", "known_error": "They weren't checked against measurements. They leave out anharmonicity, expansion, the glass transition and the configurational entropy.", "heat_capacity_j_per_g_k": {"100 K": 0.201, "150 K": 0.238, "200 K": 0.258, "250 K": 0.269, "300 K": 0.276, "400 K": 0.284, "500 K": 0.288, "600 K": 0.29}, "vibrational_entropy_at_300_k_j_per_k_and_mole_of_atoms": 40.8, "zero_point_energy_mev_per_atom": 28.8}, "vibrations": {"method": "Our sums over the same harmonic r²SCAN+rVV10 modes and Allen–Feldman diffusivities of our DFT code, with the cells pooled. A participation ratio is 1 where all atoms share a mode's energy equally.", "known_error": "They weren't checked against measurements. In four cells of various glasses, VASP's wavenumbers agreed within about 5 cm⁻¹ (root mean square). So small a cell describes the lowest band poorly, and overstates a localised mode's participation ratio.", "columns": ["per cent of the modes", "their mean diffusivity in mm²/s", "per cent of the conductivity at 300 K", "their mean participation ratio at Γ", "per cent of the infrared intensity at Γ, by the Born charges of every cell"], "by_wavenumber_per_cm": {"0 to 50": [16.4, 0.301, 46.1, 0.39, 1.8], "50 to 100": [27.3, 0.152, 38.2, 0.42, 5.5], "100 to 150": [14.2, 0.068, 8.7, 0.27, 6.0], "150 to 200": [11.4, 0.026, 2.6, 0.13, 9.2], "200 to 250": [11.9, 0.021, 2.1, 0.1, 18.8], "250 to 300": [7.9, 0.02, 1.3, 0.08, 14.6], "300 to 350": [2.0, 0.004, 0.1, 0.04, 4.3], "350 to 400": [2.7, 0.015, 0.3, 0.04, 18.8], "400 to 450": [4.3, 0.016, 0.5, 0.04, 16.3], "450 to 500": [1.8, 0.009, 0.1, 0.04, 4.7]}}, "dielectric_response": {"method": "Perturbation theory in r²SCAN+rVV10 by our DFT code, on one shifted k-point, with the ions' part from the harmonic modes at Γ. One soft mode can dominate that part in a cell, so these are medians over every cell.", "known_error": "These weren't checked against measurements, and defect levels in a quenched cell's gap can inflate them. In 99 chalcogenide cells the electronic constant was a median 6% above that of a method in VASP, and the static one 9%. In cells 1, 2, 3, 4 and 6, the program warned that the k-points may be too few for this response.", "electronic_dielectric_constant": 8.43, "static_dielectric_constant": 13.8, "mean_born_charges_e": {"Ge": 2.17, "Se": -1.44, "Si": 2.43, "Te": -0.7}}, "run_times": ["r²SCAN+rVV10 relaxation, perturbation theory with a field and Allen–Feldman sums in our DFT code, 6 runs (100 atoms): 909 to 1,192 s each on 16 vCPUs (AMD EPYC)."]}